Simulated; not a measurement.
{"formula": "Au3Bi4", "space_group": "C2/m", "property": "relaxed structure and formation energy", "method": {"name": "r²SCAN+rVV10", "program": "dft", "known_error": "On layered crystals in our tests, it missed measured formation enthalpies by 0.08 eV per atom and volumes by 1.9% on average. Its competing phases and elements may have used any of our builds. Put on one zero, their energies agreed within 0.13 meV per atom in nine of ten, but about one magnetic run in fifty ended in another state."}, "notes": ["A learned potential took the relaxation's first steps, and DFT finished it. No distortion of lower symmetry was looked for, except any that an order of spins or orbitals brings, so the crystal may be unstable against one.", "The values with spin–orbit coupling rest on a further run, with no atom moved. All the others leave it out.", "The hull is built from a list of measured and predicted phases of these elements, in the same method. Most of those were relaxed by a learned potential and then loosely by DFT, which in a few left the potential's cell as it was.", "In our tests the cohesive energies of 22 transition metals missed by 0.4 eV per atom on average, and a compound carries its elements' errors in proportion.", "Without spin–orbit coupling, which lowers free atoms of Tl, Pb, Bi and Po, the cohesive energy is too high.", "The states at the Fermi level are averaged over about 0.1 eV.", "A label such as Au1 counts that element's sites, in the structure's order.", "The formation energy is relative to fcc Au and rhombohedral Bi."], "structure": {"cell": {"a": 7.376, "b": 4.238, "c": 12.105, "beta": 101.26}, "sites": [["Au", "2a", 0, 0, 0], ["Au", "4i", 0.1488, 0, 0.4454], ["Bi", "4i", 0.2931, 0, 0.8769], ["Bi", "4i", 0.4443, 0, 0.3281]], "relaxed_in": "r²SCAN+rVV10", "before_relaxation": {"source": "a calculated one from the Alexandria database", "space_group": "C2/m", "cell": {"a": 7.307, "b": 4.446, "c": 12.324, "beta": 104.07}, "sites": [["Au", "2a", 0, 0, 0], ["Au", "4i", 0.1484, 0, 0.4456], ["Bi", "4i", 0.2888, 0, 0.8769], ["Bi", "4i", 0.4412, 0, 0.3278]]}}, "values": {"formation_energy_eV_per_atom": 0.02, "energy_above_hull_meV_per_atom": 23, "cohesive_energy_eV_per_atom": 3.07, "band_gap_eV": 0.0, "states_at_fermi_level_per_eV_per_atom": 0.44, "unenhanced_sommerfeld_coefficient_mJ_per_K2_per_mol_of_atoms": 1.04, "density_g_per_cm3": 12.77, "volume_Å3_per_atom": 26.5, "magnetic_order": "none", "formation_energy_with_spin_orbit_eV_per_atom": 0.022, "band_gap_with_spin_orbit_eV": 0.0, "states_at_fermi_level_with_spin_orbit_per_eV_per_atom": 0.45, "dimensions_of_bonding": 2, "is_polar": false, "nearest_neighbours_Å": {"Au–Au": 2.77, "Au–Bi": 2.82}, "neighbours": {"Au1": "6 Bi (4 at 2.85 and 2 at 2.86 Å) [octahedron, angles 84 to 96°]", "Au2": "3 Au at 2.77 Å and 3 Bi at 2.82 Å", "Bi1": "3 Au (2 at 2.85 and 1 at 2.86 Å) [trigonal pyramid]", "Bi2": "3 Au at 2.82 Å [trigonal pyramid]"}, "shortest_distances_of_other_pairs_Å": {"Bi–Bi": 3.43}, "lowest_mixture_of_other_formulas": [{"formula": "AuBi", "space_group": "P6_3/mmc", "share_of_atoms": 0.571, "formation_energy_eV_per_atom": -0.004, "structure_is_from": "Alexandria"}, {"formula": "AuBi2", "space_group": "Pa-3", "share_of_atoms": 0.429, "formation_energy_eV_per_atom": -0.003, "structure_is_by_analogy": true}], "energy_above_that_mixture_meV_per_atom": 23}, "notes_on_the_results": {"notes": ["The crystal's structure is within 0.1 Å of space group R-3m.", "The strongest bonds, judged by their lengths, form layers, and the shortest contact between those is Bi–Bi at 3.43 Å.", "Another structure of this formula, one from Alexandria in space group C2/m, lies 3 meV per atom above the crystal, which counts as a tie, and has nearly the same volume.", "No lower state came from starting with parallel spins."]}, "run_times": {"relaxation_and_ground_state": ["The learned potential PET-MAD, first guess at the structure, which DFT may not use (7 atoms): 13 s on 4 vCPUs (AMD EPYC).", "r²SCAN+rVV10 single point, 2 runs (7 atoms): 12 s (192 k-points, light settings) and 13 s (48 k-points, spin-polarised) on 4 vCPUs (AMD EPYC).", "r²SCAN+rVV10 single point, 2 runs (7 atoms, 192 k-points, spin-polarised, light settings): 7 to 8 s each on 16 vCPUs (AMD EPYC).", "r²SCAN+rVV10 relaxation, 2 runs (7 atoms, 7 steps): 15 s (200 k-points) and 25 s (540 k-points) on 16 vCPUs (AMD EPYC).", "r²SCAN+rVV10 single point with band energies (7 atoms, 243 k-points, bands at 365 k-points): 13 s on 16 vCPUs (AMD EPYC).", "r²SCAN+rVV10 single point with density of states (7 atoms, 98 k-points, 784-point k-mesh for the density of states): 11 s on 16 vCPUs (AMD EPYC).", "r²SCAN+rVV10+SOC single point with density of states (7 atoms, 98 k-points, 784-point k-mesh for the density of states): 39 s on 16 vCPUs (AMD EPYC).", "Together these used 34 vCPU-minutes."]}}